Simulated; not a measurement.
{"material": "amorphous Ge₀.₇Si₀.₃O₂ on Ge₇Sn", "family": "amorphous insulators on silicon, germanium and other cubic channels", "design": {"channel": "Ge7Sn", "host": "Ge", "guest": "Si", "share": 0.3, "nitrogen": 0}, "what": "one cell of amorphous Ge₀.₇Si₀.₃O₂", "formula": "Ge26O74Si11", "method": "Quenched from the melt with the learned potential PET-MAD, which also gave the vibrations, and relaxed with its cell in r²SCAN (our DFT code). The gap with vibrations is from one snapshot, so its difference from the gap at rest is noisy. A gap is at Γ. It passes over one filled level for every 20 anions, and up to as many empty ones that are spread over fewer than ten atoms. The optical permittivity is from r²SCAN in VASP.", "check_against_measurements": {"summary": "This method failed its check, against internal photoemission from one group on 12 channels and photoemission from seven groups on silicon. Between channels, a change in the insulator's conduction edge over the channel's valence edge was 0.68 eV off (root mean square), where 0.5 was allowed and predicting no change gives 0.70. A change of insulator was 0.69 eV off for electrons, against 0.64, and 0.87 for holes, against 0.92. Without silica, both were about twice as far off as predicting no change. Against internal photoemission, the conduction edges of insulators other than silica lay 0.5 eV too low on silicon, on average, and 0.5 eV too high on germanium. Barriers for holes were 0.7 eV too high on average, and Al₂O₃'s and HfO₂'s on silicon 0.9 to 2.3 eV too high. Nine of the alloy channels weren't compared, SiGe among them. The channel's gap, which the barrier for electrons subtracts, is unchecked, as are the density, the permittivity and the bonds.", "properties": {}}, "caveats": ["By our own rule, a cell is partly crystallised if its cations' strongest Bragg peak is over half a perfect crystal's. Glassy ones have 0.15 to 0.4 of it, and some lie between.", "The hybrid's gaps of these glasses can miss those of real films by about 2 eV either way. Silica's is 9.9 eV against a measured 8.9 (Afanas'ev and Stesmans, 2000)."], "quench_ps": 14.1, "partly_crystallised": false, "density_g_cm3": 3.097, "optical_permittivity_zz": 2.369, "gap_ev": {"r2scan": 4.019, "hse06": 5.221, "dielectric_dependent_pbe0": 7.829, "dielectric_dependent_pbe0_with_vibrations": 7.391}, "cations": {"Ge": {"anions_around": 4.077, "median_bond_angstrom": 1.751}, "Si": {"anions_around": 4.0, "median_bond_angstrom": 1.631}}, "largest_force_left_ev_angstrom": 0.055, "structure_from_learned_potential": {"lattice_angstrom": [[12.195, 0.0, 0.0], [0.0, 12.195, 0.0], [0.0, 0.0, 12.195]], "sites_fractional": [["O", 0.4997, 0.0461, 0.6876], ["O", 0.5897, 0.4166, 0.5216], ["O", 0.9768, 0.9197, 0.2607], ["O", 0.3469, 0.5187, 0.4752], ["Ge", 0.7389, 0.6653, 0.3143], ["Ge", 0.0488, 0.9904, 0.5112], ["Ge", 0.2494, 0.6461, 0.7807], ["Ge", 0.693, 0.9497, 0.9903], ["O", 0.5555, 0.417, 0.2614], ["O", 0.6674, 0.6025, 0.4154], ["O", 0.0849, 0.4633, 0.5736], ["Ge", 0.58, 0.7613, 0.5926], ["O", 0.3043, 0.6859, 0.6536], ["O", 0.9375, 0.6857, 0.9387], ["O", 0.6314, 0.8504, 0.4929], ["Si", 0.6866, 0.2028, 0.6674], ["Ge", 0.5427, 0.0627, 0.8213], ["O", 0.7434, 0.5352, 0.797], ["O", 0.3824, 0.9331, 0.5252], ["Ge", 0.2469, 0.696, 0.1775], ["O", 0.5566, 0.9992, 0.3188], ["Ge", 0.9139, 0.135, 0.6704], ["O", 0.221, 0.1305, 0.853], ["Ge", 0.6993, 0.4011, 0.8122], ["O", 0.316, 0.9356, 0.7721], ["O", 0.3245, 0.9105, 0.3152], ["Ge", 0.6482, 0.9028, 0.3628], ["O", 0.9561, 0.8836, 0.4886], ["O", 0.4474, 0.561, 0.0909], ["O", 0.8456, 0.2056, 0.3572], ["O", 0.2087, 0.3078, 0.4917], ["O", 0.898, 0.1589, 0.8115], ["O", 0.794, 0.5267, 0.5874], ["Ge", 0.7027, 0.7457, 0.1221], ["O", 0.4493, 0.5129, 0.6985], ["O", 0.611, 0.9521, 0.8726], ["O", 0.4279, 0.2799, 0.4648], ["O", 0.6881, 0.7024, 0.6639], ["O", 0.3585, 0.4551, 0.9299], ["Ge", 0.9088, 0.8138, 0.9989], ["Si", 0.586, 0.3042, 0.1854], ["Si", 0.5558, 0.2915, 0.4882], ["O", 0.5545, 0.1771, 0.1974], ["O", 0.5001, 0.6628, 0.5288], ["O", 0.2998, 0.1018, 0.4076], ["O", 0.1195, 0.7053, 0.7969], ["O", 0.7754, 0.1135, 0.627], ["O", 0.4246, 0.0213, 0.1457], ["Si", 0.7784, 0.6105, 0.6903], ["O", 0.7176, 0.6128, 0.1805], ["Si", 0.1213, 0.4012, 0.4602], ["Ge", 0.2507, 0.223, 0.7494], ["O", 0.2304, 0.5038, 0.7547], ["O", 0.0193, 0.3434, 0.3977], ["O", 0.0074, 0.4966, 0.7976], ["O", 0.4999, 0.8245, 0.6906], ["O", 0.4366, 0.1004, 0.9058], ["Si", 0.2949, 0.9687, 0.4282], ["Ge", 0.1089, 0.4388, 0.7129], ["O", 0.7856, 0.4098, 0.3876], ["Si", 0.2935, 0.5262, 0.3523], ["Ge", 0.3941, 0.5904, 0.5899], ["Ge", 0.3084, 0.2084, 0.4994], ["O", 0.3513, 0.4522, 0.2558], ["O", 0.8191, 0.9016, 0.932], ["O", 0.0266, 0.8858, 0.0315], ["Si", 0.5443, 0.0458, 0.192], ["O", 0.1771, 0.9373, 0.4869], ["O", 0.4978, 0.3507, 0.0929], ["O", 0.6379, 0.2511, 0.3922], ["Ge", 0.3109, 0.0229, 0.8915], ["Ge", 0.8957, 0.8639, 0.361], ["O", 0.6402, 0.9825, 0.1239], ["O", 0.6524, 0.1636, 0.7962], ["Ge", 0.4105, 0.9343, 0.6644], ["O", 0.3384, 0.6603, 0.8944], ["O", 0.7202, 0.3031, 0.2023], ["O", 0.5622, 0.3912, 0.8466], ["Ge", 0.96, 0.2227, 0.4411], ["Ge", 0.0765, 0.883, 0.1662], ["O", 0.5822, 0.2128, 0.5918], ["Ge", 0.3118, 0.9352, 0.1594], ["Ge", 0.9917, 0.6404, 0.8142], ["Ge", 0.7803, 0.1836, 0.8907], ["O", 0.7367, 0.3234, 0.6937], ["O", 0.8409, 0.786, 0.1245], ["O", 0.893, 0.6729, 0.7155], ["O", 0.1687, 0.4848, 0.3699], ["Ge", 0.7092, 0.4836, 0.4827], ["O", 0.3382, 0.7943, 0.1318], ["O", 0.0112, 0.033, 0.6461], ["Si", 0.3481, 0.5709, 0.9966], ["O", 0.9438, 0.2459, 0.5836], ["O", 0.2915, 0.6496, 0.3057], ["O", 0.7673, 0.3245, 0.9155], ["O", 0.0368, 0.1042, 0.4241], ["Ge", 0.4267, 0.4212, 0.8077], ["O", 0.1141, 0.7467, 0.1949], ["O", 0.2826, 0.1494, 0.6286], ["O", 0.1292, 0.3001, 0.7395], ["O", 0.6374, 0.801, 0.0146], ["Si", 0.4574, 0.4543, 0.1738], ["O", 0.2777, 0.9499, 0.0037], ["O", 0.3717, 0.2995, 0.7596], ["Si", 0.7503, 0.2931, 0.332], ["O", 0.862, 0.722, 0.3583], ["O", 0.7811, 0.9505, 0.3554], ["O", 0.6542, 0.7838, 0.2693], ["O", 0.7445, 0.0978, 0.9928], ["O", 0.1757, 0.9816, 0.1839], ["O", 0.2414, 0.5924, 0.0746]]}, "structure_after_r2scan": {"lattice_angstrom": [[12.458, 0.258, 0.256], [0.258, 12.42, -0.236], [0.256, -0.236, 11.733]], "sites_fractional": [["O", 0.5126, 0.0373, 0.6829], ["O", 0.5843, 0.4183, 0.5104], ["O", 0.963, 0.928, 0.2517], ["O", 0.3487, 0.5129, 0.4755], ["Ge", 0.7441, 0.671, 0.3098], ["Ge", 0.05, 0.9914, 0.5041], ["Ge", 0.2385, 0.6425, 0.7798], ["Ge", 0.7041, 0.9616, 0.9929], ["O", 0.5513, 0.4109, 0.2537], ["O", 0.6716, 0.6025, 0.4064], ["O", 0.0755, 0.4471, 0.5756], ["Ge", 0.5771, 0.7522, 0.5979], ["O", 0.3016, 0.6864, 0.655], ["O", 0.9217, 0.6979, 0.9327], ["O", 0.6262, 0.8433, 0.5013], ["Si", 0.6789, 0.2101, 0.6652], ["Ge", 0.5549, 0.0605, 0.8197], ["O", 0.7402, 0.5351, 0.8007], ["O", 0.3861, 0.9288, 0.5269], ["Ge", 0.243, 0.6995, 0.1924], ["O", 0.5574, 0.0032, 0.3359], ["Ge", 0.9013, 0.1412, 0.6615], ["O", 0.241, 0.1512, 0.8727], ["Ge", 0.6904, 0.4083, 0.8161], ["O", 0.3199, 0.9537, 0.7769], ["O", 0.327, 0.8992, 0.3176], ["Ge", 0.6484, 0.9054, 0.3743], ["O", 0.9731, 0.879, 0.4782], ["O", 0.4416, 0.5504, 0.0839], ["O", 0.8559, 0.2062, 0.3345], ["O", 0.2152, 0.3013, 0.4859], ["O", 0.8832, 0.1687, 0.8087], ["O", 0.7832, 0.5154, 0.5793], ["Ge", 0.714, 0.7556, 0.1163], ["O", 0.4472, 0.5152, 0.6992], ["O", 0.6389, 0.9594, 0.8624], ["O", 0.4331, 0.2756, 0.454], ["O", 0.6852, 0.6961, 0.6664], ["O", 0.3413, 0.451, 0.9289], ["Ge", 0.918, 0.8246, 0.005], ["Si", 0.5793, 0.2926, 0.1794], ["Si", 0.5557, 0.2925, 0.4837], ["O", 0.5387, 0.1744, 0.2074], ["O", 0.5018, 0.6563, 0.5292], ["O", 0.3135, 0.0948, 0.404], ["O", 0.1077, 0.701, 0.7915], ["O", 0.7684, 0.121, 0.6156], ["O", 0.4318, 0.0046, 0.1559], ["Si", 0.774, 0.6019, 0.6871], ["O", 0.7296, 0.6231, 0.1673], ["Si", 0.1238, 0.3896, 0.4558], ["Ge", 0.262, 0.2299, 0.7559], ["O", 0.2279, 0.5038, 0.7413], ["O", 0.0319, 0.3308, 0.385], ["O", 0.0096, 0.4979, 0.8094], ["O", 0.4929, 0.8194, 0.7004], ["O", 0.4509, 0.0965, 0.9162], ["Si", 0.3001, 0.9675, 0.4334], ["Ge", 0.1101, 0.4355, 0.717], ["O", 0.7793, 0.4028, 0.3673], ["Si", 0.2914, 0.5208, 0.3535], ["Ge", 0.3947, 0.5898, 0.5889], ["Ge", 0.3187, 0.2062, 0.495], ["O", 0.3492, 0.4457, 0.2494], ["O", 0.8402, 0.9279, 0.9497], ["O", 0.0452, 0.8678, 0.0312], ["Si", 0.5416, 0.0436, 0.2043], ["O", 0.1833, 0.9501, 0.4982], ["O", 0.4969, 0.337, 0.0821], ["O", 0.6478, 0.2444, 0.3918], ["Ge", 0.3228, 0.0372, 0.9031], ["Ge", 0.8943, 0.8653, 0.36], ["O", 0.6459, 0.987, 0.1337], ["O", 0.6457, 0.1721, 0.7977], ["Ge", 0.4175, 0.9356, 0.668], ["O", 0.3222, 0.6533, 0.8975], ["O", 0.711, 0.2832, 0.1864], ["O", 0.5549, 0.406, 0.8523], ["Ge", 0.9627, 0.2196, 0.4253], ["Ge", 0.0803, 0.8856, 0.1745], ["O", 0.5732, 0.2232, 0.5962], ["Ge", 0.3136, 0.9311, 0.1642], ["Ge", 0.9835, 0.6387, 0.8091], ["Ge", 0.7668, 0.1949, 0.8956], ["O", 0.728, 0.3264, 0.6921], ["O", 0.8453, 0.7972, 0.1324], ["O", 0.8891, 0.6555, 0.7042], ["O", 0.1713, 0.4785, 0.3735], ["Ge", 0.7021, 0.4803, 0.469], ["O", 0.3255, 0.7895, 0.1256], ["O", 0.9984, 0.0374, 0.6413], ["Si", 0.3361, 0.5665, 0.0004], ["O", 0.9353, 0.2465, 0.5732], ["O", 0.2888, 0.6447, 0.3169], ["O", 0.7508, 0.3338, 0.9238], ["O", 0.0355, 0.0972, 0.4104], ["Ge", 0.4241, 0.4233, 0.8056], ["O", 0.1141, 0.7564, 0.2231], ["O", 0.2938, 0.1518, 0.6294], ["O", 0.1385, 0.3025, 0.75], ["O", 0.6591, 0.8127, 0.0039], ["Si", 0.4555, 0.4449, 0.1642], ["O", 0.2839, 0.9641, 0.0139], ["O", 0.3796, 0.3031, 0.75], ["Si", 0.7515, 0.2835, 0.3167], ["O", 0.8588, 0.7275, 0.3614], ["O", 0.7779, 0.95, 0.3771], ["O", 0.659, 0.7901, 0.2707], ["O", 0.7295, 0.1121, 0.999], ["O", 0.1759, 0.9782, 0.1998], ["O", 0.2348, 0.5916, 0.0896]]}, "run_times": ["r²SCAN and HSE06 on the channel's crystal in our DFT code (8 atoms): 55 s on 16 vCPUs (Intel Xeon).", "melt, quench and vibrations of the glass with PET-MAD, 6 runs (111 atoms): 1,515 to 1,641 s each on 4 vCPUs (AMD EPYC).", "r²SCAN relaxation of the glass in our DFT code, 6 runs (111 atoms): 100 to 684 s each on 16 vCPUs (AMD EPYC).", "levels of the glass in our DFT code, once with HSE06 and twice with dielectric-dependent PBE0, 6 runs (111 atoms): 326 to 715 s each on 16 vCPUs (AMD EPYC, Intel Xeon).", "melt and quench of the insulator on the channel with PET-MAD, 10 runs (254 atoms): 689 to 1,844 s each on 16 vCPUs (AMD EPYC, Intel Xeon).", "r²SCAN relaxation of the stack in our DFT code, 10 runs (254 atoms): 304 to 1,324 s each on 16 vCPUs (AMD EPYC, Intel Xeon)."]}